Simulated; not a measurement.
{"formula": "Ni5Pt4", "space_group": "I4/mmm", "property": "magnetic moments under pressure", "method": {"name": "r²SCAN, from cells of slightly less and more volume with the shape and atoms relaxed, at 0 K", "program": "dft", "known_error": "In our tests of r²SCAN on three strongly magnetic metals, the net moment's fall with pressure was within 12% of the measured one in two of them, but three times too small in YFe₂, and in 29 crystals whose d ln m/d ln V was 1 or more, another meta-GGA found no magnetic order in half, and typically differed by a factor of two in the rest."}, "notes": ["The values leave out spin–orbit coupling.", "The remaining notes are on the crystal's structure and ground state.", "r²SCAN can give a metal moments that are too large, or that the real one lacks, and can choose the wrong order."], "values": {"log_moment_slope_with_log_volume": 1.01, "hydrostatic_bulk_modulus_GPa": 219}, "structure": {"cell": {"a": 7.957, "c": 3.681}, "sites": [["Ni", "2a", 0, 0, 0], ["Ni", "8i", 0.342, 0, 0], ["Pt", "8h", 0.3337, 0.3337, 0]], "relaxed_in": "r²SCAN", "starting_structure": "a calculated one from the Alexandria database"}, "ground_state": {"method": "r²SCAN", "program": "dft", "energy_above_hull_meV_per_atom": 57, "magnetic_order": "ferromagnetic"}, "notes_on_the_results": {"notes": ["With 2% less and more volume (steps of 0.02 in ln V), and the shape and atoms relaxed, in the same magnetic order, the pressure changes by +4.63 and −4.12 GPa, which is a bulk modulus of 219 GPa. Each 1% of volume changes a by 0.27% and c by 0.46%.", "The integral of the spin density's size, which is 0.74 μB per atom, changes by −2.23% when squeezed and by +1.80% when stretched, so d ln m/d ln V is 1.01. The net moment changes by −0.116 and +0.093 μB per formula unit.", "The remaining notes are on the crystal's structure and ground state.", "Another structure of this formula, one from Alexandria in space group I4/mmm too but with its atoms arranged differently, lies 33 meV per atom below the crystal."]}, "run_times": {"this_property": ["r²SCAN relaxation in a fixed cell, 7 runs (9 atoms, 1,029 k-points, spin-polarised): from 16 s (1 step) to 38 s (3 steps) on 16 vCPUs (AMD EPYC), summing to 3.0 min."]}}